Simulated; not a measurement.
{"formula": "MgGaAlSe4", "space_group": "I-4", "property": "band gap", "method": {"name": "HSE06, without phonons or spin–orbit coupling, but for the values that name the coupling", "program": "dft", "known_error": "In our tests on 150 semiconductors to which it gave 1 to 4 eV, HSE06 missed the measured gap by 0.3 eV on average, and was up to about 1 eV too narrow in ionic ones."}, "notes": ["The change that spin–orbit coupling makes to the gap is from HSE06 made self-consistent with it.", "In our tests on 16 gaps under 4 eV, HSE06 with the coupling was 0.2 eV narrower than measured on average, and it can be 1 eV narrower in an ionic crystal."], "values": {"band_gap_eV": 3.27, "gap_type": "direct", "valence_top_at": "Γ", "conduction_bottom_at": "Γ", "least_direct_gap_eV": 3.27, "band_gap_with_spin_orbit_eV": 3.13, "least_direct_gap_with_spin_orbit_eV": 3.13}, "structure": {"cell": {"a": 5.729, "c": 10.701}, "sites": [["Mg", "2a", 0, 0, 0], ["Ga", "2b", 0, 0, 0.5], ["Al", "2c", 0, 0.5, 0.25], ["Se", "8g", 0.2335, 0.2419, 0.636]], "relaxed_in": "r²SCAN+rVV10", "starting_structure": "a calculated one, made by putting other elements into a structure from the Materials Project or the Crystallography Open Database and relaxing it with the learned potential PET-OMat"}, "ground_state": {"method": "r²SCAN+rVV10", "program": "dft", "energy_above_hull_meV_per_atom": 1, "band_gap_eV": 2.81, "magnetic_order": "none"}, "run_times": {"this_property": ["HSE06 single point with band energies (7 atoms, 4×4×4 k-mesh, bands at 2 k-points): 24 s on 16 vCPUs (AMD EPYC).", "r²SCAN+SOC single point with band energies (7 atoms, 32 k-points, with a search for the band edges over many further k-points): 16 s on 16 vCPUs (AMD EPYC).", "HSE06+SOC single point (7 atoms, 4×4×4 k-mesh): 75 s on 16 vCPUs (AMD EPYC).", "r²SCAN single point, 2 runs (7 atoms): 10 s (4×4×4 k-mesh) and 19 s (245 k-points) on 4 vCPUs (AMD EPYC).", "r²SCAN single point with band energies, 2 runs (7 atoms, 4×4×4 k-mesh): 12 s (bands at 18 k-points) and 19 s (bands at 62 k-points) on 4 vCPUs (AMD EPYC).", "Together these used 35 vCPU-minutes."]}}